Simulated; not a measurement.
{"formula": "GdSn2", "space_group": "Cmcm", "property": "electric field gradients and quadrupole couplings", "method": {"name": "r²SCAN", "program": "dft", "known_error": "In our tests on 74 crystals, none a known magnet or with a U, 83 quadrupole couplings lay typically 10% from the measured ones, but small ones can be far off, and in four salts with nearly degenerate d orbitals Fe's Mössbauer splittings were mostly 1.6 to 3 times too large."}, "notes": ["The gradients are for atoms at rest. Vzz is the tensor's principal value of largest size. A coupling is the size of eQVzz/h, for the isotope's tabulated quadrupole moment Q (Stone, IAEA, INDC(NDS)-0833, 2021). A site's number counts its element's sites in the structure's order.", "Spin–orbit coupling is left out, which can move the gradients at and beside Gd and Sn. In our tests it moved some heavy elements' by next to nothing, and Bi's in Bi₂Se₃ by over half.", "The gradient at Gd is less sure than the known error says: in our tests on three metals, Gd's was 0.4 to 1.6 times the measured one.", "The gradients are those of the magnetic state, whose order, uneven filling of the orbitals or slight distortion can give a site a gradient or an asymmetry that the structure's symmetry forbids. Where it makes a site's atoms differ, the largest is given. An NQR line leaves out the hyperfine field of that order, which would split it.", "The remaining notes are on the crystal's structure and ground state.", "r²SCAN can choose the wrong magnetic order in a metal."], "caution": "Some of these results are doubtful; see the notes after them.", "structure": {"cell": {"a": 4.433, "b": 16.679, "c": 4.35}, "sites": [["Gd", "4c", 0, 0.1006, 0.25], ["Sn", "4c", 0, 0.4397, 0.25], ["Sn", "4c", 0, 0.7488, 0.25]], "relaxed_in": "r²SCAN", "starting_structure": "a calculated one from the Materials Project"}, "values": {"sites": {"Gd": {"Vzz_1e21_V_per_m2": -1.8, "asymmetry": 0.21, "Vzz_axis": "along c", "isotope": "155Gd", "quadrupole_coupling_size_MHz": 55.2, "highest_NQR_line_MHz": 27.8}, "Sn1": {"Vzz_1e21_V_per_m2": 17.9, "asymmetry": 0.88}, "Sn2": {"Vzz_1e21_V_per_m2": -16.7, "asymmetry": 0.07}}}, "ground_state": {"method": "r²SCAN", "program": "dft", "energy_above_hull_meV_per_atom": 0, "magnetic_order": "antiferromagnetic"}, "notes_on_the_results": {"notes": ["At Sn1 and Sn2, a coarser mesh of k-points may change the gradient by up to a quarter, or by 0.04 × 10²¹ V/m² where it is small.", "Where the asymmetry is near 1, Vzz's sign and axis say little.", "The remaining notes are on the crystal's structure and ground state.", "Learned potentials relaxed some other structures of this formula and put them higher, and DFT didn't calculate them, so one may still be lower."]}, "run_times": {"this_property": ["r²SCAN single point with electric field gradients, 2 runs (12 atoms, spin-polarised): 49 s (280 k-points) and 91 s (600 k-points) on 16 vCPUs (AMD EPYC)."]}}